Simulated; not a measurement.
{"formula": "RuV4S8", "space_group": "P6_3/mmc", "property": "Mössbauer parameters", "of": {"nucleus": "99Ru"}, "method": {"name": "r²SCAN", "program": "dft", "known_error": "In our tests its isomer shifts missed 11 measured ones by 0.06 mm/s on average, of a range of 1.9."}, "notes": ["The parameters are for atoms at rest. Velocities are for the γ ray of 89.4 keV. The coupling is eQVzz, for the excited level's tabulated quadrupole moment Q of +231 mb (Stone, IAEA, INDC(NDS)-0833, 2021).", "The hyperfine field rests on the calculated magnetic order, leaves out its orbital and dipolar parts, which can be as large, and isn't given as a value. In our tests on two oxides, with parallel spins, it was 0.9 and 2.9 times the measured one.", "The isomer shift is against Ru metal, from the density at the nucleus by a straight line that is fitted to the measured shifts of 11 sites. Four of those are complex ions, which we calculated in salts of our own choice. We haven't compared this nucleus's calculated couplings with measured ones.", "The gradients are those of the magnetic state, whose order, uneven filling of the orbitals or slight distortion can give a site a gradient or an asymmetry that the structure's symmetry forbids.", "The remaining notes are on the crystal's structure and ground state.", "Without a U, r²SCAN can turn an insulating sulfide or selenide with moments into a metal, as r²SCAN did GaV₄S₈ in our tests, though most such metals had no gap in HSE06 either."], "caution": "The crystal's structure or ground state is in some doubt; see the notes after the results.", "structure": {"cell": {"a": 6.398, "c": 11.674}, "sites": [["Ru", "2a", 0, 0, 0], ["V", "2b", 0, 0, 0.25], ["V", "6h", 0.4918, 0.9836, 0.25], ["S", "4f", "1/3", "2/3", 0.1207], ["S", "12k", 0.1664, 0.3328, 0.6269]], "relaxed_in": "r²SCAN", "starting_structure": "a guess, made by putting other elements into a known structure and scaling its cell"}, "values": {"sites": {"Ru": {"isomer_shift_mm_per_s": -0.56, "quadrupole_coupling_mm_per_s": 0.68, "Vzz_1e21_V_per_m2": 8.84, "asymmetry": 0.04, "Vzz_axis": "along c", "contact_hyperfine_field_T": null}}}, "ground_state": {"method": "r²SCAN", "program": "dft", "energy_above_hull_meV_per_atom": 82, "magnetic_order": "ferrimagnetic", "kind_of_order_is_decided_in_this_method": false}, "notes_on_the_results": {"notes": ["At Ru the calculation gives a contact hyperfine field of size 1.9 T.", "By Löwdin's projections, Ru's d orbitals hold 7.23 electrons, and dxy + dx²−y² − (dxz + dyz)/2 − dz² is +0.33, with z along the axis of Vzz. These counts move charge from anions to cations, so they compare only between sites with like neighbours, and to about 0.03 electron. A positive imbalance makes Vzz more positive, but uneven p orbitals, which aren't counted, often outweigh it.", "The remaining notes are on the crystal's structure and ground state.", "The magnetic order is undecided, since the lowest states are too close to rank with confidence. DFT often gives a metal weak moments that the real one lacks, so this one's may not be real."]}, "run_times": {"this_property": ["r²SCAN single point with electric field gradients, 2 runs (26 atoms, spin-polarised): 3.7 min (144 k-points) and 4.5 min (256 k-points) on 16 vCPUs (Intel Xeon).", "r²SCAN single point (26 atoms, 320 k-points, spin-polarised): 93 s on 16 vCPUs (AMD EPYC).", "Together these used 2.6 vCPU-hours."]}}